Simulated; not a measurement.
{"formula": "Sc4GeTe2S", "space_group": "P2/m", "property": "band gap", "method": {"name": "HSE06, without phonons or spin–orbit coupling, but for the values that name the coupling", "program": "dft", "known_error": "In our tests HSE06 closed several narrow gaps, of up to 0.3 eV, and an optical one of 0.75 eV. A zero can also be false where the real crystal has a lower symmetry."}, "notes": ["The calculation keeps the crystal's symmetry, so it could miss a gap that needs orbitals or charges to order, or atoms to pair."], "values": {"band_gap_eV": 0.0, "band_gap_with_spin_orbit_eV": 0.0}, "structure": {"cell": {"a": 6.822, "b": 3.943, "c": 7.024, "beta": 108.99}, "sites": [["Sc", "2m", 0.2645, 0, 0.7923], ["Sc", "2n", 0.237, 0.5, 0.2137], ["Ge", "1a", 0, 0, 0], ["Te", "1f", 0, 0.5, 0.5], ["Te", "1g", 0.5, 0, 0.5], ["S", "1e", 0.5, 0.5, 0]], "relaxed_in": "r²SCAN", "starting_structure": "a calculated one from the Alexandria database"}, "ground_state": {"method": "r²SCAN", "program": "dft", "energy_above_hull_meV_per_atom": 22, "band_gap_eV": 0.0, "band_gap_with_spin_orbit_eV": 0.0, "magnetic_order": "none"}, "notes_on_the_results": {"notes": ["When HSE06 is made self-consistent with spin–orbit coupling, there is still no gap."]}, "run_times": {"this_property": ["HSE06 single point with band energies (8 atoms, 80 k-points, bands at 8 k-points): 26 s on 16 vCPUs (AMD EPYC).", "r²SCAN+SOC single point with band energies (8 atoms, 144 k-points, with a search for the band edges over many further k-points): 17 s on 16 vCPUs (AMD EPYC).", "HSE06+SOC single point with band energies (8 atoms, 80 k-points, bands at 2 k-points): 1.9 min on 16 vCPUs (AMD EPYC).", "Together these used 42 vCPU-minutes."]}}